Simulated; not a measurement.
{"material": "amorphous Ti₀.₆Ca₀.₄O₁.₆ on 4H-SiC", "family": "amorphous insulators on GaN and silicon carbide", "design": {"channel": "4H-SiC", "host": "Ti", "guest": "Ca", "share": 0.4, "nitrogen": 0}, "what": "one periodic stack of amorphous Ti₀.₆Ca₀.₄O₁.₆ and 4H-SiC(0001), with two interfaces", "formula": "Ca15Ti23C120H24O73Si120", "method": "Quenched from the melt with the learned potential PET-MAD, and partly relaxed in r²SCAN with the channel's inner planes held. The barriers use this stack's line-up, HSE06 edges for the channel, and dielectric-dependent PBE0 edges for the vibrating glass. The channel is two mirrored halves, whose backs are capped with hydrogen and face each other across a gap.", "check_against_measurements": {"summary": "Barriers for holes were compared with 18 photoemission values from three groups, mostly of simple oxides on GaN. A change of insulator within one group's values was 0.63 eV off, against 1.03 eV for predicting no change, but among the metal oxides alone it was hardly better than predicting no change. Barriers for electrons failed the same check (1.6 eV off, no better than no change), and oxynitrides, the interface's own dipole and the other properties are unchecked.", "properties": {"barrier for holes": {"bar": "missed, with an error in a change of 0.63 eV, where 0.5 was allowed and predicting no change gives 1.03", "least_change_taken_as_resolved": "0.65 eV"}}, "failed": {"barrier for electrons": "an error in a change of 1.63 eV, against a bar of 0.50 and 1.60 for predicting no change"}}, "known_limit": "Against 12 measured cases on GaN and SiC, ten of this method's conduction edges were within about 0.8 eV, as often high as low. MgO's was about 3 eV too low, and that of an oxide of Al and Ti 1.5 eV too high. So a change in the barrier for electrons between insulators was no better than predicting none.", "caveats": ["By our own rule, a cell is partly crystallised if its cations' strongest Bragg peak is over half a perfect crystal's. Glassy ones have 0.15 to 0.4 of it, and some lie between.", "The hybrid's gaps of these glasses can miss those of real films by about 2 eV either way. Silica's is 9.9 eV against a measured 8.9 (Afanas'ev and Stesmans, 2000), and MgO's barriers on GaN are 2.3 eV for holes and 0.1 for electrons, against a measured 1.2 and 2.8 (Supardan and colleagues, 2019)."], "quench_ps": 13.8, "partly_crystallised": false, "strongest_bragg_peak_of_the_cations": 0.283, "barriers_ev": {"electrons": -0.261, "holes": 2.612}, "r2scan_gap_at_one_k_point_ev": 1.437, "largest_force_left_ev_angstrom": 0.35, "structure_from_learned_potential": {"lattice_angstrom": [[9.228, 5.328, 0.0], [-9.228, 5.328, 0.0], [0.0, 0.0, 45.115]], "sites_fractional": [["Si", 0.0011, 0.5025, 0.606], ["Si", 0.1694, 0.834, 0.6086], ["Si", 0.9994, 0.0001, 0.6097], ["Si", 0.1684, 0.3367, 0.6072], ["Si", 0.3346, 0.6662, 0.6076], ["Si", 0.3371, 0.1685, 0.6083], ["Si", 0.5007, 0.5002, 0.6063], ["Si", 0.6672, 0.8308, 0.6072], ["Si", 0.5004, 0.0011, 0.6099], ["Si", 0.6681, 0.337, 0.6072], ["Si", 0.8345, 0.6683, 0.6062], ["Si", 0.8374, 0.1716, 0.6072], ["C", 0.1692, 0.6676, 0.5935], ["C", 0.3363, 0.002, 0.5943], ["C", 0.168, 0.1678, 0.595], ["C", 0.3351, 0.5007, 0.5929], ["C", 0.5012, 0.8352, 0.5947], ["C", 0.5011, 0.3344, 0.5931], ["C", 0.6669, 0.6661, 0.5926], ["C", 0.8332, 0.0012, 0.5942], ["C", 0.6672, 0.168, 0.5948], ["C", 0.8343, 0.5015, 0.5926], ["C", 0.0017, 0.8352, 0.5939], ["C", 0.0023, 0.3358, 0.5927], ["Si", 0.1672, 0.667, 0.5518], ["Si", 0.334, 0.0004, 0.5523], ["Si", 0.1668, 0.1664, 0.5525], ["Si", 0.3334, 0.5, 0.5514], ["Si", 0.5, 0.8341, 0.5522], ["Si", 0.5, 0.3333, 0.5515], ["Si", 0.6666, 0.6666, 0.5512], ["Si", 0.8334, 0.0001, 0.5521], ["Si", 0.6662, 0.1664, 0.5523], ["Si", 0.8334, 0.5002, 0.5513], ["Si", 0.0005, 0.834, 0.5521], ["Si", 0.0005, 0.3337, 0.5513], ["C", 0.1667, 0.5, 0.5378], ["C", 0.3333, 0.8333, 0.5378], ["C", 0.1667, 1.0, 0.5378], ["C", 0.3333, 0.3333, 0.5378], ["C", 0.5, 0.6667, 0.5378], ["C", 0.5, 0.1667, 0.5378], ["C", 0.6667, 0.5, 0.5378], ["C", 0.8333, 0.8333, 0.5378], ["C", 0.6667, 1.0, 0.5378], ["C", 0.8333, 0.3333, 0.5378], ["C", 0.0, 0.6667, 0.5378], ["C", 0.0, 0.1667, 0.5378], ["Si", 0.1667, 0.5, 0.4958], ["Si", 0.3333, 0.8333, 0.4958], ["Si", 0.1667, 1.0, 0.4958], ["Si", 0.3333, 0.3333, 0.4958], ["Si", 0.5, 0.6667, 0.4958], ["Si", 0.5, 0.1667, 0.4958], ["Si", 0.6667, 0.5, 0.4958], ["Si", 0.8333, 0.8333, 0.4958], ["Si", 0.6667, 1.0, 0.4958], ["Si", 0.8333, 0.3333, 0.4958], ["Si", 0.0, 0.6667, 0.4958], ["Si", 0.0, 0.1667, 0.4958], ["C", 0.1667, 0.6667, 0.4818], ["C", 0.3333, 0.0, 0.4818], ["C", 0.1667, 0.1667, 0.4818], ["C", 0.3333, 0.5, 0.4818], ["C", 0.5, 0.8333, 0.4818], ["C", 0.5, 0.3333, 0.4818], ["C", 0.6667, 0.6667, 0.4818], ["C", 0.8333, 0.0, 0.4818], ["C", 0.6667, 0.1667, 0.4818], ["C", 0.8333, 0.5, 0.4818], ["C", 0.0, 0.8333, 0.4818], ["C", 0.0, 0.3333, 0.4818], ["Si", 0.1667, 0.6667, 0.44], ["Si", 0.3333, 0.0, 0.44], ["Si", 0.1667, 0.1667, 0.44], ["Si", 0.3333, 0.5, 0.44], ["Si", 0.5, 0.8333, 0.44], ["Si", 0.5, 0.3333, 0.44], ["Si", 0.6667, 0.6667, 0.44], ["Si", 0.8333, 0.0, 0.44], ["Si", 0.6667, 0.1667, 0.44], ["Si", 0.8333, 0.5, 0.44], ["Si", 0.0, 0.8333, 0.44], ["Si", 0.0, 0.3333, 0.44], ["C", 1.0, 0.5, 0.4262], ["C", 0.1667, 0.8333, 0.4262], ["C", 0.0, 0.0, 0.4262], ["C", 0.1667, 0.3333, 0.4262], ["C", 0.3333, 0.6667, 0.4262], ["C", 0.3333, 0.1667, 0.4262], ["C", 0.5, 0.5, 0.4262], ["C", 0.6667, 0.8333, 0.4262], ["C", 0.5, 1.0, 0.4262], ["C", 0.6667, 0.3333, 0.4262], ["C", 0.8333, 0.6667, 0.4262], ["C", 0.8333, 0.1667, 0.4262], ["Si", 1.0, 0.5, 0.3842], ["Si", 0.1667, 0.8333, 0.3842], ["Si", 0.0, 0.0, 0.3842], ["Si", 0.1667, 0.3333, 0.3842], ["Si", 0.3333, 0.6667, 0.3842], ["Si", 0.3333, 0.1667, 0.3842], ["Si", 0.5, 0.5, 0.3842], ["Si", 0.6667, 0.8333, 0.3842], ["Si", 0.5, 1.0, 0.3842], ["Si", 0.6667, 0.3333, 0.3842], ["Si", 0.8333, 0.6667, 0.3842], ["Si", 0.8333, 0.1667, 0.3842], ["C", 0.1667, 0.6667, 0.3702], ["C", 0.3333, 0.0, 0.3702], ["C", 0.1667, 0.1667, 0.3702], ["C", 0.3333, 0.5, 0.3702], ["C", 0.5, 0.8333, 0.3702], ["C", 0.5, 0.3333, 0.3702], ["C", 0.6667, 0.6667, 0.3702], ["C", 0.8333, 0.0, 0.3702], ["C", 0.6667, 0.1667, 0.3702], ["C", 0.8333, 0.5, 0.3702], ["C", 0.0, 0.8333, 0.3702], ["C", 0.0, 0.3333, 0.3702], ["H", 0.1667, 0.6667, 0.3465], ["H", 0.3333, 0.0, 0.3465], ["H", 0.1667, 0.1667, 0.3465], ["H", 0.3333, 0.5, 0.3465], ["H", 0.5, 0.8333, 0.3465], ["H", 0.5, 0.3333, 0.3465], ["H", 0.6667, 0.6667, 0.3465], ["H", 0.8333, 0.0, 0.3465], ["H", 0.6667, 0.1667, 0.3465], ["H", 0.8333, 0.5, 0.3465], ["H", 0.0, 0.8333, 0.3465], ["H", 0.0, 0.3333, 0.3465], ["Si", 0.9995, 0.5031, 0.0014], ["Si", 0.1702, 0.8351, 0.9998], ["Si", 0.0029, 0.0034, 0.0011], ["Si", 0.1618, 0.337, 0.9998], ["Si", 0.3295, 0.6648, 0.9991], ["Si", 0.3333, 0.1693, 0.9986], ["Si", 0.4968, 0.4961, 0.9979], ["Si", 0.6651, 0.8307, 0.0007], ["Si", 0.4993, 0.0003, 0.9998], ["Si", 0.6691, 0.3384, 0.9985], ["Si", 0.8321, 0.6702, 0.0016], ["Si", 0.8277, 0.1631, 1.0], ["C", 0.1676, 0.6684, 0.0146], ["C", 0.3342, 0.0024, 0.0136], ["C", 0.1668, 0.171, 0.0134], ["C", 0.3315, 0.5002, 0.0133], ["C", 0.4984, 0.8321, 0.0132], ["C", 0.5002, 0.3336, 0.0134], ["C", 0.6631, 0.665, 0.0141], ["C", 0.8325, 0.9984, 0.0142], ["C", 0.6646, 0.1678, 0.0135], ["C", 0.8334, 0.5038, 0.0143], ["C", 0.0027, 0.8359, 0.014], ["C", 0.9943, 0.332, 0.014], ["Si", 0.1673, 0.6672, 0.056], ["Si", 0.3339, 0.0008, 0.0554], ["Si", 0.1672, 0.1679, 0.0555], ["Si", 0.3332, 0.5, 0.0553], ["Si", 0.4994, 0.8328, 0.0555], ["Si", 0.5, 0.3333, 0.0551], ["Si", 0.6654, 0.6659, 0.0558], ["Si", 0.8331, 0.9997, 0.0559], ["Si", 0.666, 0.1671, 0.0554], ["Si", 0.8329, 0.5004, 0.0559], ["Si", 0.0009, 0.8338, 0.0559], ["Si", 0.9989, 0.3328, 0.0558], ["C", 0.1667, 0.5, 0.0696], ["C", 0.3333, 0.8333, 0.0696], ["C", 0.1667, 1.0, 0.0696], ["C", 0.3333, 0.3333, 0.0696], ["C", 0.5, 0.6667, 0.0696], ["C", 0.5, 0.1667, 0.0696], ["C", 0.6667, 0.5, 0.0696], ["C", 0.8333, 0.8333, 0.0696], ["C", 0.6667, 1.0, 0.0696], ["C", 0.8333, 0.3333, 0.0696], ["C", 0.0, 0.6667, 0.0696], ["C", 0.0, 0.1667, 0.0696], ["Si", 0.1667, 0.5, 0.1116], ["Si", 0.3333, 0.8333, 0.1116], ["Si", 0.1667, 1.0, 0.1116], ["Si", 0.3333, 0.3333, 0.1116], ["Si", 0.5, 0.6667, 0.1116], ["Si", 0.5, 0.1667, 0.1116], ["Si", 0.6667, 0.5, 0.1116], ["Si", 0.8333, 0.8333, 0.1116], ["Si", 0.6667, 1.0, 0.1116], ["Si", 0.8333, 0.3333, 0.1116], ["Si", 0.0, 0.6667, 0.1116], ["Si", 0.0, 0.1667, 0.1116], ["C", 0.1667, 0.6667, 0.1256], ["C", 0.3333, 0.0, 0.1256], ["C", 0.1667, 0.1667, 0.1256], ["C", 0.3333, 0.5, 0.1256], ["C", 0.5, 0.8333, 0.1256], ["C", 0.5, 0.3333, 0.1256], ["C", 0.6667, 0.6667, 0.1256], ["C", 0.8333, 0.0, 0.1256], ["C", 0.6667, 0.1667, 0.1256], ["C", 0.8333, 0.5, 0.1256], ["C", 0.0, 0.8333, 0.1256], ["C", 0.0, 0.3333, 0.1256], ["Si", 0.1667, 0.6667, 0.1674], ["Si", 0.3333, 0.0, 0.1674], ["Si", 0.1667, 0.1667, 0.1674], ["Si", 0.3333, 0.5, 0.1674], ["Si", 0.5, 0.8333, 0.1674], ["Si", 0.5, 0.3333, 0.1674], ["Si", 0.6667, 0.6667, 0.1674], ["Si", 0.8333, 0.0, 0.1674], ["Si", 0.6667, 0.1667, 0.1674], ["Si", 0.8333, 0.5, 0.1674], ["Si", 0.0, 0.8333, 0.1674], ["Si", 0.0, 0.3333, 0.1674], ["C", 1.0, 0.5, 0.1813], ["C", 0.1667, 0.8333, 0.1813], ["C", 0.0, 0.0, 0.1813], ["C", 0.1667, 0.3333, 0.1813], ["C", 0.3333, 0.6667, 0.1813], ["C", 0.3333, 0.1667, 0.1813], ["C", 0.5, 0.5, 0.1813], ["C", 0.6667, 0.8333, 0.1813], ["C", 0.5, 1.0, 0.1813], ["C", 0.6667, 0.3333, 0.1813], ["C", 0.8333, 0.6667, 0.1813], ["C", 0.8333, 0.1667, 0.1813], ["Si", 1.0, 0.5, 0.2232], ["Si", 0.1667, 0.8333, 0.2232], ["Si", 0.0, 0.0, 0.2232], ["Si", 0.1667, 0.3333, 0.2232], ["Si", 0.3333, 0.6667, 0.2232], ["Si", 0.3333, 0.1667, 0.2232], ["Si", 0.5, 0.5, 0.2232], ["Si", 0.6667, 0.8333, 0.2232], ["Si", 0.5, 1.0, 0.2232], ["Si", 0.6667, 0.3333, 0.2232], ["Si", 0.8333, 0.6667, 0.2232], ["Si", 0.8333, 0.1667, 0.2232], ["C", 0.1667, 0.6667, 0.2372], ["C", 0.3333, 0.0, 0.2372], ["C", 0.1667, 0.1667, 0.2372], ["C", 0.3333, 0.5, 0.2372], ["C", 0.5, 0.8333, 0.2372], ["C", 0.5, 0.3333, 0.2372], ["C", 0.6667, 0.6667, 0.2372], ["C", 0.8333, 0.0, 0.2372], ["C", 0.6667, 0.1667, 0.2372], ["C", 0.8333, 0.5, 0.2372], ["C", 0.0, 0.8333, 0.2372], ["C", 0.0, 0.3333, 0.2372], ["H", 0.1667, 0.6667, 0.2609], ["H", 0.3333, 0.0, 0.2609], ["H", 0.1667, 0.1667, 0.2609], ["H", 0.3333, 0.5, 0.2609], ["H", 0.5, 0.8333, 0.2609], ["H", 0.5, 0.3333, 0.2609], ["H", 0.6667, 0.6667, 0.2609], ["H", 0.8333, 0.0, 0.2609], ["H", 0.6667, 0.1667, 0.2609], ["H", 0.8333, 0.5, 0.2609], ["H", 0.0, 0.8333, 0.2609], ["H", 0.0, 0.3333, 0.2609], ["O", 0.6855, 0.3536, 0.963], ["O", 0.9939, 0.3624, 0.742], ["O", 0.5908, 0.6429, 0.8851], ["Ca", 0.8177, 0.1234, 0.8271], ["Ti", 0.3439, 0.5231, 0.6703], ["Ti", 0.0049, 0.3293, 0.6697], ["O", 0.0349, 0.08, 0.7876], ["O", 0.7651, 0.7814, 0.7515], ["Ca", 0.1715, 0.5441, 0.8705], ["Ca", 0.4763, 0.6312, 0.9294], ["Ti", 0.4885, 0.3246, 0.6716], ["O", 0.508, 0.6528, 0.6913], ["O", 0.3176, 0.6611, 0.9622], ["O", 0.9539, 0.381, 0.9139], ["O", 0.4979, 0.499, 0.6435], ["O", 0.1741, 0.6648, 0.915], ["O", 0.7924, 0.9154, 0.8542], ["O", 0.3404, 0.6518, 0.6435], ["O", 0.6534, 0.1273, 0.9134], ["Ti", 0.4725, 0.0178, 0.687], ["Ti", 0.8944, 0.4611, 0.8277], ["O", 0.6628, 0.1239, 0.8605], ["O", 0.9854, 0.4957, 0.6424], ["Ca", 0.0982, 0.6017, 0.7199], ["Ca", 0.3158, 0.7751, 0.8039], ["Ca", 0.1787, 0.2987, 0.7246], ["O", 0.6691, 0.3539, 0.6436], ["O", 0.6723, 0.8309, 0.9631], ["O", 0.1859, 0.4821, 0.6934], ["O", 0.8024, 0.1317, 0.9642], ["O", 0.9246, 0.359, 0.8565], ["Ti", 0.7897, 0.2847, 0.8897], ["Ti", 0.6019, 0.7523, 0.8552], ["Ti", 0.6684, 0.998, 0.9379], ["Ca", 0.7416, 0.2997, 0.7297], ["O", 0.169, 0.3573, 0.6436], ["O", 0.4401, 0.6642, 0.7766], ["O", 0.0604, 0.9046, 0.8565], ["Ti", 0.8406, 0.5069, 0.6672], ["O", 0.1469, 0.3485, 0.9636], ["Ca", 0.2129, 0.2358, 0.9294], ["O", 0.0023, 0.0007, 0.9639], ["O", 0.3811, 0.2429, 0.8894], ["O", 0.177, 0.8338, 0.6437], ["O", 0.0896, 0.1011, 0.8891], ["O", 0.1453, 0.6143, 0.7697], ["O", 0.7929, 0.5308, 0.7468], ["Ti", 0.8633, 0.702, 0.7274], ["O", 0.813, 0.8005, 0.6946], ["O", 0.0473, 0.8228, 0.7402], ["O", 0.3514, 0.9777, 0.9093], ["Ti", 0.2486, 0.2057, 0.7902], ["O", 0.9148, 0.7957, 0.9108], ["O", 0.4655, 0.8137, 0.8553], ["O", 0.8753, 0.3807, 0.6902], ["O", 0.8954, 0.3428, 0.7984], ["Ti", 0.8635, 0.9143, 0.7815], ["Ti", 0.6686, 0.67, 0.671], ["O", 0.3583, 0.3569, 0.6906], ["Ca", 0.5063, 0.2111, 0.932], ["O", 0.9915, 0.1943, 0.6937], ["O", 0.8316, 0.6903, 0.9652], ["O", 0.7314, 0.9644, 0.7886], ["Ti", 0.3099, 0.8304, 0.9351], ["Ti", 0.0443, 0.8126, 0.8215], ["Ca", 0.6756, 0.5573, 0.7871], ["O", 0.2085, 0.3585, 0.7764], ["O", 0.2836, 0.1316, 0.756], ["O", 0.669, 0.8098, 0.6433], ["Ti", 0.929, 0.9334, 0.8832], ["Ti", 0.3768, 0.5192, 0.801], ["O", 0.6696, 0.5024, 0.6875], ["O", 0.2474, 0.4604, 0.9103], ["O", 0.2583, 0.1786, 0.8311], ["O", 0.991, 0.9975, 0.6452], ["Ca", 0.5699, 0.8459, 0.7459], ["O", 0.4927, 0.4933, 0.9625], ["O", 0.8574, 0.1899, 0.6435], ["O", 0.4968, 0.8517, 0.915], ["O", 0.5496, 0.6107, 0.827], ["O", 0.3273, 0.1699, 0.9629], ["O", 0.1851, 0.9, 0.7953], ["O", 0.0527, 0.6479, 0.8324], ["O", 0.4346, 0.3758, 0.7934], ["Ti", 0.1281, 0.4838, 0.9366], ["O", 0.529, 0.2074, 0.6968], ["O", 0.6104, 0.0021, 0.7063], ["O", 0.009, 0.5132, 0.9656], ["O", 0.8708, 0.7743, 0.8058], ["Ca", 0.079, 0.8957, 0.6763], ["O", 0.1875, 0.8371, 0.9637], ["Ti", 0.2565, 0.946, 0.7503], ["Ti", 0.491, 0.9784, 0.8784], ["Ca", 0.8009, 0.9993, 0.6742], ["O", 0.3607, 0.1857, 0.6446], ["O", 0.9529, 0.656, 0.6938], ["Ca", 0.5584, 0.4312, 0.8616], ["O", 0.3653, 0.0039, 0.8544], ["O", 0.823, 0.6568, 0.6427], ["O", 0.5043, 0.0025, 0.6467], ["O", 0.7309, 0.4607, 0.8271], ["O", 0.5, 0.9878, 0.963], ["O", 0.7134, 0.3963, 0.8942], ["O", 0.4015, 0.9226, 0.7622], ["Ca", 0.8624, 0.5427, 0.9334], ["Ti", 0.8558, 0.8542, 0.9438], ["O", 0.8083, 0.9613, 0.9158], ["Ti", 0.2582, 0.0936, 0.8658], ["Ti", 0.0713, 0.4281, 0.7767], ["O", 0.2407, 0.5304, 0.8231], ["O", 0.2941, 0.9242, 0.7081]]}, "structure_after_r2scan": {"lattice_angstrom": [[9.228, 5.328, 0.0], [-9.228, 5.328, 0.0], [0.0, 0.0, 45.115]], "sites_fractional": [["Si", 0.0014, 0.5013, 0.6059], ["Si", 0.1706, 0.8347, 0.6087], ["Si", 0.9987, 0.9986, 0.6094], ["Si", 0.1687, 0.3361, 0.6072], ["Si", 0.3342, 0.665, 0.6079], ["Si", 0.3367, 0.1676, 0.6078], ["Si", 0.5009, 0.4994, 0.6063], ["Si", 0.6667, 0.83, 0.6066], ["Si", 0.5002, 0.0001, 0.6096], ["Si", 0.668, 0.3364, 0.6073], ["Si", 0.8355, 0.6674, 0.6065], ["Si", 0.8374, 0.1705, 0.607], ["C", 0.1692, 0.6671, 0.5939], ["C", 0.3364, 0.0017, 0.5941], ["C", 0.1677, 0.167, 0.5951], ["C", 0.3353, 0.5002, 0.5932], ["C", 0.5003, 0.8338, 0.5947], ["C", 0.5013, 0.334, 0.5932], ["C", 0.6676, 0.6651, 0.5928], ["C", 0.8329, 0.0004, 0.5941], ["C", 0.6675, 0.1677, 0.595], ["C", 0.8345, 0.5006, 0.5929], ["C", 0.002, 0.8343, 0.594], ["C", 0.0027, 0.3351, 0.5928], ["Si", 0.1672, 0.6668, 0.5519], ["Si", 0.334, 0.0003, 0.5522], ["Si", 0.1667, 0.1664, 0.5524], ["Si", 0.3335, 0.4999, 0.5515], ["Si", 0.4997, 0.8337, 0.5522], ["Si", 0.5001, 0.3333, 0.5515], ["Si", 0.6668, 0.6662, 0.5512], ["Si", 0.8332, 0.9999, 0.552], ["Si", 0.6663, 0.1665, 0.5522], ["Si", 0.8334, 0.5001, 0.5513], ["Si", 0.0005, 0.8336, 0.5521], ["Si", 0.0006, 0.3335, 0.5513], ["C", 0.1667, 0.5, 0.5378], ["C", 0.3333, 0.8333, 0.5378], ["C", 0.1667, 1.0, 0.5378], ["C", 0.3333, 0.3333, 0.5378], ["C", 0.5, 0.6667, 0.5378], ["C", 0.5, 0.1667, 0.5378], ["C", 0.6667, 0.5, 0.5378], ["C", 0.8333, 0.8333, 0.5378], ["C", 0.6667, 1.0, 0.5378], ["C", 0.8333, 0.3333, 0.5378], ["C", 0.0, 0.6667, 0.5378], ["C", 0.0, 0.1667, 0.5378], ["Si", 0.1667, 0.5, 0.4958], ["Si", 0.3333, 0.8333, 0.4958], ["Si", 0.1667, 1.0, 0.4958], ["Si", 0.3333, 0.3333, 0.4958], ["Si", 0.5, 0.6667, 0.4958], ["Si", 0.5, 0.1667, 0.4958], ["Si", 0.6667, 0.5, 0.4958], ["Si", 0.8333, 0.8333, 0.4958], ["Si", 0.6667, 1.0, 0.4958], ["Si", 0.8333, 0.3333, 0.4958], ["Si", 0.0, 0.6667, 0.4958], ["Si", 0.0, 0.1667, 0.4958], ["C", 0.1667, 0.6667, 0.4818], ["C", 0.3333, 0.0, 0.4818], ["C", 0.1667, 0.1667, 0.4818], ["C", 0.3333, 0.5, 0.4818], ["C", 0.5, 0.8333, 0.4818], ["C", 0.5, 0.3333, 0.4818], ["C", 0.6667, 0.6667, 0.4818], ["C", 0.8333, 0.0, 0.4818], ["C", 0.6667, 0.1667, 0.4818], ["C", 0.8333, 0.5, 0.4818], ["C", 0.0, 0.8333, 0.4818], ["C", 0.0, 0.3333, 0.4818], ["Si", 0.1667, 0.6667, 0.44], ["Si", 0.3333, 0.0, 0.44], ["Si", 0.1667, 0.1667, 0.44], ["Si", 0.3333, 0.5, 0.44], ["Si", 0.5, 0.8333, 0.44], ["Si", 0.5, 0.3333, 0.44], ["Si", 0.6667, 0.6667, 0.44], ["Si", 0.8333, 0.0, 0.44], ["Si", 0.6667, 0.1667, 0.44], ["Si", 0.8333, 0.5, 0.44], ["Si", 0.0, 0.8333, 0.44], ["Si", 0.0, 0.3333, 0.44], ["C", 1.0, 0.5, 0.4262], ["C", 0.1667, 0.8333, 0.4262], ["C", 0.0, 0.0, 0.4262], ["C", 0.1667, 0.3333, 0.4262], ["C", 0.3333, 0.6667, 0.4262], ["C", 0.3333, 0.1667, 0.4262], ["C", 0.5, 0.5, 0.4262], ["C", 0.6667, 0.8333, 0.4262], ["C", 0.5, 1.0, 0.4262], ["C", 0.6667, 0.3333, 0.4262], ["C", 0.8333, 0.6667, 0.4262], ["C", 0.8333, 0.1667, 0.4262], ["Si", 1.0, 0.5, 0.3842], ["Si", 0.1667, 0.8333, 0.3842], ["Si", 0.0, 0.0, 0.3842], ["Si", 0.1667, 0.3333, 0.3842], ["Si", 0.3333, 0.6667, 0.3842], ["Si", 0.3333, 0.1667, 0.3842], ["Si", 0.5, 0.5, 0.3842], ["Si", 0.6667, 0.8333, 0.3842], ["Si", 0.5, 1.0, 0.3842], ["Si", 0.6667, 0.3333, 0.3842], ["Si", 0.8333, 0.6667, 0.3842], ["Si", 0.8333, 0.1667, 0.3842], ["C", 0.1667, 0.6667, 0.3702], ["C", 0.3333, 0.0, 0.3702], ["C", 0.1667, 0.1667, 0.3702], ["C", 0.3333, 0.5, 0.3702], ["C", 0.5, 0.8333, 0.3702], ["C", 0.5, 0.3333, 0.3702], ["C", 0.6667, 0.6667, 0.3702], ["C", 0.8333, 0.0, 0.3702], ["C", 0.6667, 0.1667, 0.3702], ["C", 0.8333, 0.5, 0.3702], ["C", 0.0, 0.8333, 0.3702], ["C", 0.0, 0.3333, 0.3702], ["H", 0.1667, 0.6667, 0.3465], ["H", 0.3333, 0.0, 0.3465], ["H", 0.1667, 0.1667, 0.3465], ["H", 0.3333, 0.5, 0.3465], ["H", 0.5, 0.8333, 0.3465], ["H", 0.5, 0.3333, 0.3465], ["H", 0.6667, 0.6667, 0.3465], ["H", 0.8333, 0.0, 0.3465], ["H", 0.6667, 0.1667, 0.3465], ["H", 0.8333, 0.5, 0.3465], ["H", 0.0, 0.8333, 0.3465], ["H", 0.0, 0.3333, 0.3465], ["Si", 0.9987, 0.5007, 0.0013], ["Si", 0.1697, 0.8333, 0.9999], ["Si", 0.0019, 0.0009, 0.0011], ["Si", 0.1618, 0.3348, 0.0], ["Si", 0.3292, 0.6626, 0.9993], ["Si", 0.3339, 0.1681, 0.9983], ["Si", 0.4972, 0.4955, 0.998], ["Si", 0.665, 0.829, 0.0011], ["Si", 0.4994, 0.9986, 0.9997], ["Si", 0.668, 0.336, 0.9986], ["Si", 0.8317, 0.6679, 0.0019], ["Si", 0.8278, 0.1614, 0.0001], ["C", 0.1669, 0.6664, 0.0144], ["C", 0.3342, 0.0011, 0.0133], ["C", 0.1667, 0.1688, 0.0131], ["C", 0.3314, 0.4986, 0.0133], ["C", 0.4982, 0.8305, 0.0131], ["C", 0.4999, 0.3324, 0.0133], ["C", 0.6632, 0.6636, 0.0142], ["C", 0.8325, 0.9971, 0.0141], ["C", 0.6646, 0.1662, 0.0134], ["C", 0.8329, 0.5015, 0.0141], ["C", 0.0025, 0.8342, 0.0139], ["C", 0.9943, 0.3303, 0.0139], ["Si", 0.167, 0.6667, 0.0559], ["Si", 0.334, 0.0007, 0.0554], ["Si", 0.1671, 0.1674, 0.0554], ["Si", 0.3331, 0.4997, 0.0553], ["Si", 0.4993, 0.8324, 0.0555], ["Si", 0.4999, 0.333, 0.055], ["Si", 0.6653, 0.6655, 0.0559], ["Si", 0.8332, 0.9994, 0.056], ["Si", 0.6659, 0.1667, 0.0554], ["Si", 0.8328, 0.5, 0.0559], ["Si", 0.0009, 0.8335, 0.0559], ["Si", 0.9986, 0.3324, 0.0558], ["C", 0.1667, 0.5, 0.0696], ["C", 0.3333, 0.8333, 0.0696], ["C", 0.1667, 1.0, 0.0696], ["C", 0.3333, 0.3333, 0.0696], ["C", 0.5, 0.6667, 0.0696], ["C", 0.5, 0.1667, 0.0696], ["C", 0.6667, 0.5, 0.0696], ["C", 0.8333, 0.8333, 0.0696], ["C", 0.6667, 1.0, 0.0696], ["C", 0.8333, 0.3333, 0.0696], ["C", 0.0, 0.6667, 0.0696], ["C", 0.0, 0.1667, 0.0696], ["Si", 0.1667, 0.5, 0.1116], ["Si", 0.3333, 0.8333, 0.1116], ["Si", 0.1667, 1.0, 0.1116], ["Si", 0.3333, 0.3333, 0.1116], ["Si", 0.5, 0.6667, 0.1116], ["Si", 0.5, 0.1667, 0.1116], ["Si", 0.6667, 0.5, 0.1116], ["Si", 0.8333, 0.8333, 0.1116], ["Si", 0.6667, 1.0, 0.1116], ["Si", 0.8333, 0.3333, 0.1116], ["Si", 0.0, 0.6667, 0.1116], ["Si", 0.0, 0.1667, 0.1116], ["C", 0.1667, 0.6667, 0.1256], ["C", 0.3333, 0.0, 0.1256], ["C", 0.1667, 0.1667, 0.1256], ["C", 0.3333, 0.5, 0.1256], ["C", 0.5, 0.8333, 0.1256], ["C", 0.5, 0.3333, 0.1256], ["C", 0.6667, 0.6667, 0.1256], ["C", 0.8333, 0.0, 0.1256], ["C", 0.6667, 0.1667, 0.1256], ["C", 0.8333, 0.5, 0.1256], ["C", 0.0, 0.8333, 0.1256], ["C", 0.0, 0.3333, 0.1256], ["Si", 0.1667, 0.6667, 0.1674], ["Si", 0.3333, 0.0, 0.1674], ["Si", 0.1667, 0.1667, 0.1674], ["Si", 0.3333, 0.5, 0.1674], ["Si", 0.5, 0.8333, 0.1674], ["Si", 0.5, 0.3333, 0.1674], ["Si", 0.6667, 0.6667, 0.1674], ["Si", 0.8333, 0.0, 0.1674], ["Si", 0.6667, 0.1667, 0.1674], ["Si", 0.8333, 0.5, 0.1674], ["Si", 0.0, 0.8333, 0.1674], ["Si", 0.0, 0.3333, 0.1674], ["C", 1.0, 0.5, 0.1813], ["C", 0.1667, 0.8333, 0.1813], ["C", 0.0, 0.0, 0.1813], ["C", 0.1667, 0.3333, 0.1813], ["C", 0.3333, 0.6667, 0.1813], ["C", 0.3333, 0.1667, 0.1813], ["C", 0.5, 0.5, 0.1813], ["C", 0.6667, 0.8333, 0.1813], ["C", 0.5, 1.0, 0.1813], ["C", 0.6667, 0.3333, 0.1813], ["C", 0.8333, 0.6667, 0.1813], ["C", 0.8333, 0.1667, 0.1813], ["Si", 1.0, 0.5, 0.2232], ["Si", 0.1667, 0.8333, 0.2232], ["Si", 0.0, 0.0, 0.2232], ["Si", 0.1667, 0.3333, 0.2232], ["Si", 0.3333, 0.6667, 0.2232], ["Si", 0.3333, 0.1667, 0.2232], ["Si", 0.5, 0.5, 0.2232], ["Si", 0.6667, 0.8333, 0.2232], ["Si", 0.5, 1.0, 0.2232], ["Si", 0.6667, 0.3333, 0.2232], ["Si", 0.8333, 0.6667, 0.2232], ["Si", 0.8333, 0.1667, 0.2232], ["C", 0.1667, 0.6667, 0.2372], ["C", 0.3333, 0.0, 0.2372], ["C", 0.1667, 0.1667, 0.2372], ["C", 0.3333, 0.5, 0.2372], ["C", 0.5, 0.8333, 0.2372], ["C", 0.5, 0.3333, 0.2372], ["C", 0.6667, 0.6667, 0.2372], ["C", 0.8333, 0.0, 0.2372], ["C", 0.6667, 0.1667, 0.2372], ["C", 0.8333, 0.5, 0.2372], ["C", 0.0, 0.8333, 0.2372], ["C", 0.0, 0.3333, 0.2372], ["H", 0.1667, 0.6667, 0.2609], ["H", 0.3333, 0.0, 0.2609], ["H", 0.1667, 0.1667, 0.2609], ["H", 0.3333, 0.5, 0.2609], ["H", 0.5, 0.8333, 0.2609], ["H", 0.5, 0.3333, 0.2609], ["H", 0.6667, 0.6667, 0.2609], ["H", 0.8333, 0.0, 0.2609], ["H", 0.6667, 0.1667, 0.2609], ["H", 0.8333, 0.5, 0.2609], ["H", 0.0, 0.8333, 0.2609], ["H", 0.0, 0.3333, 0.2609], ["O", 0.6824, 0.348, 0.9629], ["O", 0.9513, 0.2812, 0.7414], ["O", 0.5736, 0.6089, 0.8835], ["Ca", 0.717, 0.0255, 0.8255], ["Ti", 0.3356, 0.5181, 0.6713], ["Ti", 0.0067, 0.3213, 0.6701], ["O", 0.0076, 0.0584, 0.7802], ["O", 0.7223, 0.7105, 0.7489], ["Ca", 0.1515, 0.525, 0.8721], ["Ca", 0.4745, 0.6243, 0.9283], ["Ti", 0.4871, 0.322, 0.6706], ["O", 0.5041, 0.6506, 0.692], ["O", 0.3173, 0.6577, 0.9621], ["O", 0.9575, 0.3832, 0.9121], ["O", 0.4995, 0.4975, 0.6438], ["O", 0.1778, 0.6627, 0.9151], ["O", 0.7817, 0.8775, 0.8534], ["O", 0.3377, 0.6476, 0.6442], ["O", 0.6643, 0.127, 0.9132], ["Ti", 0.4489, 0.0076, 0.6854], ["Ti", 0.9015, 0.4258, 0.8195], ["O", 0.6457, 0.1238, 0.8605], ["O", 0.9865, 0.492, 0.6426], ["Ca", 0.0531, 0.5419, 0.7296], ["Ca", 0.2531, 0.6987, 0.7986], ["Ca", 0.1793, 0.265, 0.724], ["O", 0.6686, 0.3555, 0.644], ["O", 0.6729, 0.8287, 0.9632], ["O", 0.1788, 0.4711, 0.6959], ["O", 0.8039, 0.1295, 0.964], ["O", 0.9254, 0.3555, 0.8545], ["Ti", 0.7933, 0.2834, 0.8879], ["Ti", 0.5924, 0.7185, 0.8532], ["Ti", 0.67, 0.9962, 0.9381], ["Ca", 0.7158, 0.2409, 0.7263], ["O", 0.1708, 0.3569, 0.6439], ["O", 0.4013, 0.6196, 0.7751], ["O", 0.0455, 0.8744, 0.857], ["Ti", 0.8457, 0.4982, 0.6671], ["O", 0.147, 0.3443, 0.9637], ["Ca", 0.208, 0.2266, 0.9295], ["O", 0.9987, 0.9956, 0.9637], ["O", 0.3788, 0.2281, 0.8863], ["O", 0.1813, 0.838, 0.6438], ["O", 0.0876, 0.0752, 0.8906], ["O", 0.0416, 0.4802, 0.7839], ["O", 0.7915, 0.4891, 0.7444], ["Ti", 0.8195, 0.6451, 0.7232], ["O", 0.8064, 0.7967, 0.6938], ["O", 0.0052, 0.804, 0.7402], ["O", 0.3517, 0.9747, 0.9097], ["Ti", 0.2375, 0.1703, 0.7896], ["O", 0.9012, 0.7749, 0.9112], ["O", 0.4987, 0.8266, 0.8526], ["O", 0.8708, 0.3648, 0.6906], ["O", 0.8402, 0.2341, 0.8014], ["Ti", 0.849, 0.8756, 0.7748], ["Ti", 0.6657, 0.6693, 0.6698], ["O", 0.3603, 0.356, 0.6908], ["Ca", 0.5082, 0.206, 0.9316], ["O", 0.9963, 0.1805, 0.6919], ["O", 0.8311, 0.6855, 0.9654], ["O", 0.7042, 0.9061, 0.7817], ["Ti", 0.3094, 0.8265, 0.9357], ["Ti", 0.034, 0.7913, 0.821], ["Ca", 0.667, 0.5229, 0.7853], ["O", 0.1958, 0.3233, 0.7785], ["O", 0.2664, 0.1014, 0.7545], ["O", 0.6659, 0.8077, 0.6429], ["Ti", 0.9214, 0.9099, 0.8834], ["Ti", 0.365, 0.4867, 0.8021], ["O", 0.6771, 0.5094, 0.6899], ["O", 0.2437, 0.4514, 0.9109], ["O", 0.2279, 0.1349, 0.8301], ["O", 0.9858, 0.9922, 0.6448], ["Ca", 0.5314, 0.7736, 0.7389], ["O", 0.4948, 0.4951, 0.9625], ["O", 0.8575, 0.1874, 0.6434], ["O", 0.4948, 0.8466, 0.9143], ["O", 0.554, 0.5829, 0.8236], ["O", 0.3299, 0.1688, 0.9625], ["O", 0.1738, 0.8792, 0.7936], ["O", 0.0455, 0.6297, 0.8301], ["O", 0.4221, 0.337, 0.7938], ["Ti", 0.1313, 0.4824, 0.9375], ["O", 0.5251, 0.2018, 0.6948], ["O", 0.5775, 0.9862, 0.708], ["O", 0.0064, 0.5073, 0.9652], ["O", 0.8646, 0.7543, 0.8026], ["Ca", 0.0585, 0.8757, 0.6756], ["O", 0.1862, 0.834, 0.9637], ["Ti", 0.2009, 0.8984, 0.7463], ["Ti", 0.4867, 0.9685, 0.8787], ["Ca", 0.7965, 0.9953, 0.6731], ["O", 0.3608, 0.1856, 0.6443], ["O", 0.9567, 0.6391, 0.695], ["Ca", 0.5634, 0.405, 0.8585], ["O", 0.3477, 0.9731, 0.8548], ["O", 0.8256, 0.6549, 0.6434], ["O", 0.5043, 0.001, 0.6464], ["O", 0.7396, 0.4298, 0.8211], ["O", 0.5018, 0.9851, 0.9627], ["O", 0.7129, 0.3908, 0.8935], ["O", 0.2686, 0.7734, 0.7503], ["Ca", 0.8563, 0.5333, 0.9337], ["Ti", 0.8513, 0.8472, 0.9443], ["O", 0.8041, 0.9493, 0.9149], ["Ti", 0.2475, 0.0691, 0.8663], ["Ti", 0.0006, 0.2916, 0.7781], ["O", 0.2665, 0.5216, 0.8294], ["O", 0.2724, 0.9411, 0.7058]]}, "definitions": "The barrier for holes is the channel's valence edge less the insulator's, and that for electrons is the insulator's conduction edge less the channel's. By our own rule, the glass's valence edge passes over one filled level for every 20 anions, which in oxides usually puts it 0.2 to 0.7 eV under the highest, and with nitrogen can put it further. Its conduction edge passes over up to as many empty levels that are spread over fewer than ten atoms.", "run_times": ["r²SCAN and HSE06 on the channel's crystal (8 atoms): 8 s on 16 vCPUs (Intel Xeon).", "melt, quench and vibrations of the glass with PET-MAD, 6 runs (104 atoms): 1,650 to 1,858 s each on 4 vCPUs (AMD EPYC).", "r²SCAN relaxation of the glass in the DFT code, 6 runs (104 atoms): 216 to 1,390 s each on 16 vCPUs (AMD EPYC, Intel Xeon).", "levels of the glass in the DFT code, once with HSE06 and twice with dielectric-dependent PBE0, 6 runs (104 atoms): 281 to 527 s each on 16 vCPUs (AMD EPYC, Intel Xeon).", "melt and quench of the insulator on the channel with PET-MAD, 10 runs (279 atoms): 1,044 to 2,653 s each on 16 vCPUs (AMD EPYC, Intel Xeon).", "r²SCAN relaxation of the stack in the DFT code, 10 runs (375 atoms): 287 to 959 s each on 16 vCPUs (Intel Xeon)."]}